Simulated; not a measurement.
{"formula": "CdZn4S5", "space_group": "P3m1", "property": "point defect", "of": {"defect": "V on Zn's site", "site_is_one_of": [["Zn", "1a", 0, 0, 0.4092], ["Zn", "1a", 0, 0, 0.6029], ["Zn", "1a", 0, 0, 0.7966], ["Zn", "1b", "1/3", "2/3", 0.1027], ["Zn", "1b", "1/3", "2/3", 0.3123], ["Zn", "1b", "1/3", "2/3", 0.506], ["Zn", "1b", "1/3", "2/3", 0.6998], ["Zn", "1b", "1/3", "2/3", 0.8932]]}, "method": {"name": "r²SCAN supercell at one k-point, searched from several starting structures in PBEsol, corrected for its size, and set against HSE06's band edges", "program": "VASP 6.6.1, with our DFT code for the band edges and the permittivity, and pydefect 0.10.1 for the correction", "known_error": "Twenty-nine levels of Ti to Cu, nearly all in tetrahedral semiconductors, were 0.2 eV from measured ones on average, but both in gaps of over 3.5 eV were 0.8 too high; formation energies were 0.5 eV off for Schottky and Frenkel pairs, nearly all in halides, and a like calculation of neutral oxygen vacancies was 0.8 eV off."}, "notes": ["Only the nearest neighbours are listed, so longer bonds may be left out.", "The remaining notes are on the crystal's structure and ground state.", "The gap in r²SCAN is typically 20 to 30% too narrow, by our tests."], "caution": "Some of these results are doubtful; see the notes after them.", "values": {"stable_charges": null, "transition_levels": null, "formation_energy_with_fermi_level_at_valence_band_top_eV": null, "formation_energy_with_fermi_level_in_mid_gap_eV": null}, "structure": {"cell": {"a": 3.864, "c": 31.972}, "sites": [["Cd", "1a", 0, 0, 0], ["Cd", "1a", 0, 0, 0.2094], ["Zn", "1a", 0, 0, 0.4092], ["Zn", "1a", 0, 0, 0.6029], ["Zn", "1a", 0, 0, 0.7966], ["Zn", "1b", "1/3", "2/3", 0.1027], ["Zn", "1b", "1/3", "2/3", 0.3123], ["Zn", "1b", "1/3", "2/3", 0.506], ["Zn", "1b", "1/3", "2/3", 0.6998], ["Zn", "1b", "1/3", "2/3", 0.8932], ["S", "1a", 0, 0, 0.0791], ["S", "1a", 0, 0, 0.2885], ["S", "1a", 0, 0, 0.4822], ["S", "1a", 0, 0, 0.676], ["S", "1a", 0, 0, 0.8697], ["S", "1b", "1/3", "2/3", 0.1754], ["S", "1b", "1/3", "2/3", 0.3854], ["S", "1b", "1/3", "2/3", 0.5791], ["S", "1b", "1/3", "2/3", 0.7728], ["S", "1b", "1/3", "2/3", 0.9659]], "relaxed_in": "r²SCAN", "starting_structure": "a calculated one from the Materials Project"}, "ground_state": {"method": "r²SCAN", "program": "our DFT code", "energy_above_hull_meV_per_atom": 23, "magnetic_order": "none"}, "notes_on_the_results": {"notes": ["Charges from +3 to −1 were calculated, in a supercell of 180 atoms whose images lie 11.6 Å apart. There, at one mean-value k-point, away from Γ, VASP relaxed 30 defect structures with PBEsol, and then, with r²SCAN, the best at each charge that the defect held. A relaxation stops, often at its first step in the second functional, once it is predicted to gain under 4 meV more in the first or 8 meV in the second, and that gain is counted. One that runs out of steps may have up to 50 meV left. The size correction (after Kumagai and Oba) uses a static permittivity of 8.5 to 8.8 by axis. Of the eight sites that Zn has, only three were calculated.", "The band edges are HSE06's, by our DFT code, 2.6 eV apart. Aligned by the mean electrostatic potential, HSE06's valence-band top lies 0.41 eV below r²SCAN's, and its conduction-band bottom 0.21 eV above r²SCAN's, whose gap is 1.95 eV with the supercell's settings. Unless it is said below, a deep level stays put while those edges move, so its depth changes by that edge's shift.", "The defect's levels aren't settled, since at a charge of +3 and +2 a run didn't finish or didn't settle.", "The study goes on without counting those runs of the defect, so none of the numbers below is settled. That leaves no calculated state at a charge of +3 and +2, though one there may be stable. It may lie far lower, so any formation energy below may be far too high, and any charge beyond those that were calculated is a guess. As the Fermi level rises through the gap, the defect's charge goes from +1 to 0. (+1/0) lies 1.51 eV above the valence-band top and 1.06 eV below the conduction-band bottom.", "At a charge of +1, with two unpaired electrons and 91% of the atoms' spin on one V, it has 4 S at 2.30 to 2.35 Å, where Zn had 4 S at 2.32 to 2.36 Å. At a charge of 0, with three unpaired electrons and 93% of the atoms' spin on one V, it has 4 S at 2.41 to 2.44 Å, where Zn had 4 S at 2.32 to 2.36 Å.", "Formation energy, not settled: 0.98 eV with the Fermi level in mid-gap (−0.30 eV at the valence-band top and 1.21 eV at the conduction-band bottom), under the conditions of growth that favour the defect most, with chemical potentials, counted from the elements at 0 K, of −1.02 eV for V and −0.34 eV for Zn, in equilibrium with solid ZnS from the Materials Project and solid VS from the Materials Project. Where the energy is below zero, the defect would form until it had moved the Fermi level. These energies put the crystal 23 meV per atom above its competing phases of other formulas, which is within the functional's error, so it is taken as level with them, which narrows the chemical potentials' range or fixes them.", "At a charge of 0 the defect can capture a hole from the valence-band top, which frees 1.51 eV. Its luminescence isn't settled, since its levels aren't, so these numbers are only for information. The atoms then move, by 2.6 amu^½ Å in mass-weighted distance, and give 0.46 eV to phonons, so the emission peaks at 1.05 eV. Of that relaxation, 0.03 eV is the correction for the cell's size, mostly for the ions' polarisation beyond it. The motion and its forces are only those within the cell. By the forces that set off that motion, the phonons' mean energy is 35 meV, and so the Huang–Rhys factor is 13. That makes the band 0.30 eV wide at half its height in the cold, and 0.39 eV at 300 K. The two states' parabolas cross 0.59 eV up, which is the classical barrier to capture without light. Any error in HSE06's gap passes into these energies.", "At a charge of +3 at least one starting structure didn't settle, or rearranged the whole cell, and is left out. It didn't settle on every site, so a lower one may have been missed. Where V has a partly filled d or f shell, its levels are less sure, since r²SCAN misplaces such a shell."]}, "run_times": {"this_property": ["Our DFT code, r²SCAN single point (20 atoms, 36 k-points): 11 s on 4 vCPUs (Intel Xeon 6975P-C).", "Our DFT code, HSE06 single point (20 atoms, 36 k-points): 73 s on 16 vCPUs (AMD EPYC).", "Our DFT code, r²SCAN single point with band energies (20 atoms, 64 k-points, bands at 4 k-points): 19 s on 4 vCPUs (AMD EPYC).", "Our DFT code, r²SCAN DFPT Γ-point phonons, permittivity and Born charges with their ground state (20 atoms, 49 k-points, further k-points of its own for the field's response): 2.2 min on 16 vCPUs (AMD EPYC).", "pydefect, finite-size charge corrections, 26 runs: 2 to 5 s each on 4 vCPUs (AMD EPYC), summing to 81 s.", "Its runs, timed or not, include those on the perfect crystal, and any on an element, but not those behind its hull of competing phases."]}}